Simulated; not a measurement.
{"formula": "TlTcBr6", "space_group": "C2/m", "property": "altermagnetism and spin splitting", "method": {"name": "r²SCAN+rVV10", "program": "dft", "known_error": "Its classing of a given order agreed with a second analysis for all 137 antiferromagnets in our tests, so it is as sure as the calculated order and structure."}, "notes": ["These values belong to the calculated collinear order, which may well not be the real one, and another order would have others.", "The values leave out spin–orbit coupling.", "The remaining notes are on the crystal's structure and ground state.", "Without a U, the gap in r²SCAN+rVV10 of a compound with moments on an open d shell can be several times too narrow.", "r²SCAN+rVV10 can choose the wrong magnetic order, or give one to a crystal that really has none."], "values": {"is_altermagnet": false, "largest_spin_moment_within_a_sphere_μB": 1.83}, "structure": {"cell": {"a": 6.849, "b": 11.042, "c": 6.743, "beta": 108.66}, "sites": [["Tl", "2a", 0, 0, 0], ["Tc", "2d", 0, 0.5, 0.5], ["Br", "4i", 0.2685, 0, 0.7209], ["Br", "8j", 0.2163, 0.3379, 0.728]], "relaxed_in": "r²SCAN+rVV10", "starting_structure": "a calculated one from the Alexandria database"}, "ground_state": {"method": "r²SCAN+rVV10", "program": "dft", "energy_above_hull_meV_per_atom": 59, "magnetic_order": "antiferromagnetic"}, "notes_on_the_results": {"notes": ["In the calculated order, spins are opposed in all of the Tc–Tc pairs at 6.50 Å and in all at 6.74 Å. The real crystal's pattern can be another.", "It isn't an altermagnet, since a translation takes one spin's atoms to the other's, which makes the two spins' bands the same at every k-point. None of the orders that were searched is one."]}}